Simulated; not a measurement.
{"formula": "WS2", "space_group": "P-6m2", "property": "point defect", "of": {"defect": "Ta on W's site", "site": ["W", "1a", 0, 0, 0]}, "method": {"name": "r²SCAN+rVV10 supercell at one k-point, searched from several starting structures in PBEsol, corrected for its size, and set against HSE06's band edges", "program": "VASP 6.6.1, with our DFT code for the band edges and the permittivity, and pydefect 0.10.1 for the correction", "known_error": "Twenty-four acceptors' levels were 0.26 eV from measured ones on average, and mostly too deep; formation energies were 0.5 eV off for Schottky and Frenkel pairs, nearly all in halides, and a like calculation of neutral oxygen vacancies was 0.8 eV off."}, "notes": ["Each charge's spin was chosen at a k-point that splits degenerate levels, and in PBEsol unless another came close there, so a higher one may be the true one. Only the nearest neighbours are listed, so longer bonds may be left out.", "Spin–orbit coupling is left out, though it is strong in the 5d shell of Ta, so any level or spin that involves that shell is less sure.", "The remaining notes are on the crystal's structure and ground state.", "The gap in r²SCAN+rVV10 is typically 20 to 30% too narrow, by our tests."], "caution": "Some of these results are doubtful; see the notes after them.", "structure": {"cell": {"a": 3.169, "c": 19.319}, "sites": [["W", "1a", 0, 0, 0], ["W", "2h", "1/3", "2/3", 0.3233], ["S", "2g", 0, 0, 0.2424], ["S", "2g", 0, 0, 0.4042], ["S", "2h", "1/3", "2/3", 0.0809]], "relaxed_in": "r²SCAN+rVV10", "starting_structure": "a calculated one from the Alexandria database"}, "values": {"host_band_gap_eV": 1.68, "stable_charges": [0, -1], "further_charges_may_be_stable": true, "transition_levels": [{"charges": "0/-1", "above_valence_band_eV": 0.12, "below_conduction_band_eV": 1.56, "kind": "shallow acceptor"}], "formation_energy_with_fermi_level_at_valence_band_top_eV": {"0": 0.21, "-1": 0.33}, "formation_energy_with_fermi_level_in_mid_gap_eV": -0.51, "growth_for_these_energies": {"favours_the_defect": "most", "chemical_potentials_from_elements_at_0_K_eV": {"Ta": -3.16, "W": -2.26}, "in_equilibrium_with": ["solid TaS₂ from the Materials Project"]}}, "ground_state": {"method": "r²SCAN+rVV10", "program": "our DFT code", "energy_above_hull_meV_per_atom": 8, "magnetic_order": "none"}, "notes_on_the_results": {"notes": ["Charges from +1 to −1 were calculated, in a supercell of 81 atoms whose images lie 9.5 Å apart. There, at one mean-value k-point, away from Γ, VASP relaxed ten defect structures with PBEsol, and then, with r²SCAN+rVV10, the best at each charge that the defect held. A relaxation stops, often at its first step in the second functional, once it is predicted to gain under 4 meV more in the first or 8 meV in the second, and that gain is counted. One that runs out of steps may have up to 50 meV left. The size correction (after Kumagai and Oba) uses a static permittivity of 4.8 to 12.9 by axis. Of two sites it is on the one that is lowest at a charge of +1, by 0.05 eV in PBEsol. Its other charges were started only there, and on another site its levels may differ.", "Aligned by the mean electrostatic potential, HSE06's valence-band top lies 0.23 eV below r²SCAN+rVV10's, and its conduction-band bottom 0.21 eV above r²SCAN+rVV10's, whose gap is 1.24 eV with the supercell's settings. These values leave out spin–orbit coupling, which narrows the ground state's gap by 0.07 eV. Unless it is said below, a deep level stays put while those edges move, so its depth changes by that edge's shift.", "The level (0/−1) is shallow: no deeper state of its hole was found by a search that began in PBEsol, and a hydrogen-like model with a calculated band mass of 0.74 free-electron masses binds it by roughly 0.12 eV.", "At a charge of −1, it has 6 S at 2.44 Å, where W had 6 S at 2.41 Å.", "Where Ta has a partly filled d or f shell, its levels are less sure, since r²SCAN misplaces such a shell. At a charge of +1 the defect misses being stable only because an empty level with a wide orbital is taken to move with the valence-band top. If that level is really the defect's own, the defect may turn positive in the gap after all.", "With the Fermi level at the valence-band top, the formation energy is 0.29 eV at a charge of +1. By these runs that charge is never stable, and in a larger cell the defect may not keep it.", "With the Fermi level less than 1.35 eV below the conduction-band bottom its energy is below zero, so it would form until it had pushed the Fermi level back.", "The remaining notes are on the crystal's structure and ground state.", "The crystal lies 8 meV per atom above another structure of this formula, a measured one (COD 9012191) in space group P6_3/mmc."]}, "run_times": {"this_property": ["Our DFT code, r²SCAN single point, 2 runs (9 atoms): 6 s (98 k-points) and 12 s (288 k-points) on 4 vCPUs (AMD EPYC).", "Our DFT code, r²SCAN single point with band energies, 3 runs (9 atoms, 98 k-points): from 6 s (bands at 8 k-points) to 14 s (bands at 67 k-points) on 4 vCPUs (AMD EPYC), summing to 29 s.", "Our DFT code, HSE06 single point with band energies (9 atoms, 162 k-points, bands at 2 k-points): 59 s on 16 vCPUs (Intel Xeon).", "Our DFT code, r²SCAN single point with band energies (9 atoms, 162 k-points, bands at 4 k-points): 9 s on 4 vCPUs (Intel Xeon).", "Our DFT code, r²SCAN DFPT Γ-point phonons, permittivity and Born charges with their ground state (9 atoms, 162 k-points, further k-points of its own for the field's response): 32 s on 16 vCPUs (Intel Xeon).", "pydefect, finite-size charge corrections, 10 runs: 2 to 3 s each on 4 vCPUs (Intel Xeon), summing to 24 s.", "Its runs, timed or not, include those on the perfect crystal, and any on an element, but not those behind its hull of competing phases."]}}